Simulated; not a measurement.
{"formula": "C3H4F3NO", "space_group": "P2_1/c", "property": "relaxed structure and formation energy", "method": {"name": "r²SCAN+rVV10", "program": "dft", "known_error": "On molecular and organic crystals with hydrogen in our tests, none with a Hubbard U, it put 14 formation energies 0.1 eV per atom below their measured enthalpies, and made volumes 5% too small, on average. Its competing phases and elements may have used any of our builds. Put on one zero, their energies agreed within 0.13 meV per atom in nine of ten, but about one magnetic run in fifty ended in another state."}, "notes": ["The hull is built from a list of measured and predicted phases of these elements, in the same method. Most of those were relaxed by a learned potential and then loosely by DFT, which in a few left the potential's cell as it was.", "The formation energy leaves out zero-point energy, which matters with so much hydrogen, and in our tests those of compounds rich in N–H bonds lay 0.06 to 0.19 eV per atom below their measured enthalpies.", "The cohesive energy is relative to free atoms, and not to free molecules.", "An organic compound can lie far above the hull and still keep, since its bonds change only over high barriers.", "The groups are judged by their atoms' distances, and leave out bonds to metals.", "A label such as C1 counts that element's sites, in the structure's order.", "The formation energy is relative to graphite, H₂ molecules, O₂ molecules, N₂ molecules and F₂ molecules.", "Our list of phases has no other structure of this formula, so none was compared.", "In a crystal of molecules, the gap in r²SCAN+rVV10 was typically 35 to 45% narrower than by G₀W₀ in our tests."], "structure": {"cell": {"a": 4.681, "b": 16.463, "c": 6.492, "beta": 109.58}, "sites": [["C", "4e", 0.0432, 0.2449, 0.0433], ["C", "4e", 0.2747, 0.6244, 0.524], ["C", "4e", 0.2818, 0.5733, 0.7189], ["H", "4e", 0.0446, 0.1902, 0.505], ["H", "4e", 0.0942, 0.6015, 0.3813], ["H", "4e", 0.4007, 0.7418, 0.6586], ["H", "4e", 0.4921, 0.6178, 0.4986], ["O", "4e", 0.2666, 0.2102, 0.171], ["N", "4e", 0.221, 0.7085, 0.5594], ["F", "4e", 0.0106, 0.5713, 0.7504], ["F", "4e", 0.3569, 0.004, 0.1935], ["F", "4e", 0.5161, 0.1015, 0.5945]], "relaxed_in": "r²SCAN+rVV10", "before_relaxation": {"source": "a measured one from the Crystallography Open Database", "space_group": "P2_1/c", "cell": {"a": 4.807, "b": 16.707, "c": 6.794, "beta": 111.81}, "sites": [["C", "4e", 0.0134, 0.2445, 0.0195], ["C", "4e", 0.2944, 0.6256, 0.5396], ["C", "4e", 0.3096, 0.5737, 0.7229], ["H", "4e", 0.007, 0.202, 0.491], ["H", "4e", 0.131, 0.608, 0.411], ["H", "4e", 0.4, 0.735, 0.666], ["H", "4e", 0.474, 0.621, 0.524], ["O", "4e", 0.2369, 0.2117, 0.1461], ["N", "4e", 0.2476, 0.7082, 0.5793], ["F", "4e", 0.0552, 0.5744, 0.7593], ["F", "4e", 0.3648, 0.002, 0.1893], ["F", "4e", 0.475, 0.0967, 0.5963]]}}, "values": {"formation_energy_eV_per_atom": -0.903, "energy_above_hull_meV_per_atom": 203, "cohesive_energy_eV_per_atom": 4.47, "band_gap_eV": 5.49, "gap_is_direct": false, "least_direct_gap_eV": 5.52, "density_g_per_cm3": 1.79, "volume_Å3_per_atom": 9.82, "magnetic_order": "none", "covalent_groups_of_non_metals_per_formula_unit": {"C3H4F3NO": 1}, "dimensions_of_bonding": 0, "is_polar": false, "nearest_neighbours_Å": {"H–N": 1.03, "C–H": 1.09, "C–O": 1.24, "C–F": 1.34}, "neighbours": {"C1": "1 H at 1.10 Å, 1 O at 1.24 Å and 1 N at 1.33 Å (O–C–N 124°)", "C2": "2 H at 1.09 Å (110° apart), 1 N at 1.44 Å and 1 C at 1.51 Å (N–C–C 111°)", "C3": "3 F (1 at 1.34 and 2 at 1.35 Å) and 1 C at 1.51 Å", "H1, H2 and H4": "1 C at 1.09 to 1.10 Å", "H3": "1 N at 1.03 Å, facing 1 O at 1.77 Å (N–H···O 174°)", "O": "1 C at 1.24 Å", "N": "1 H at 1.03 Å and 2 C at 1.33 and 1.44 Å (C–N–C 122°)", "F1, F2 and F3": "1 C at 1.34 to 1.35 Å"}, "lowest_mixture_of_other_formulas": [{"formula": "NH4(HF)3F", "space_group": "R3c", "share_of_atoms": 0.571, "formation_energy_eV_per_atom": -1.365, "structure_is_from": "the Materials Project"}, {"formula": "C", "share_of_atoms": 0.194}, {"formula": "CO2", "space_group": "Pa-3", "share_of_atoms": 0.125, "formation_energy_eV_per_atom": -1.384, "structure_is_from": "the Materials Project"}, {"formula": "CF4", "space_group": "C2/c", "share_of_atoms": 0.074, "formation_energy_eV_per_atom": -2.036, "structure_is_from": "the Materials Project"}, {"formula": "N2", "space_group": "P4_2/mnm", "share_of_atoms": 0.036, "formation_energy_eV_per_atom": -0.047, "structure_is_from": "the Materials Project"}], "energy_above_that_mixture_meV_per_atom": 203}, "measured": ["Measured at 141 K: a = 4.807 Å, b = 16.707 Å, c = 6.794 Å and β = 111.81° (Perpétuo et al., Acta Crystallographica B, 1999; COD 2002967). The relaxed volume is 7.0% smaller. In the measured cell, the relaxed fractional coordinates put every atom within 0.26 Å of its measured place.", "Measured: volume 10.55 Å³/atom (141 K, diffraction)."], "notes_on_the_results": {"notes": ["DFT reaches this structure both by itself and after a learned potential has taken the relaxation's first steps. No distortion of lower symmetry was looked for, except any that an order of spins or orbitals brings, so the crystal may be unstable against one.", "Its volume ends 7% smaller than in the measured structure from which it began. The calculation leaves out thermal and zero-point expansion.", "The strongest bonds, judged by their lengths, form separate C₃H₄ONF₃ groups, and the shortest contact between those is H–O at 1.77 Å. Between atoms other than H it is O–N at 2.79 Å.", "The relaxed crystal is itself among the listed phases, and the Materials Project or the COD lists a sample in its space group.", "No moments survive from a start with parallel spins.", "The band gap is indirect, from the zone-boundary point k = (0.5, 0, 0) to Γ. The least direct gap lies at Γ. Here k is in the reciprocal axes of the conventional cell."]}, "run_times": {"relaxation_and_ground_state": ["The learned potential PET-MAD, first guess at the structure, which DFT may not use (48 atoms): 21 s on 4 vCPUs (AMD EPYC).", "r²SCAN+rVV10 single point, 2 runs (48 atoms, 20 k-points, spin-polarised): 11 s each on 16 vCPUs (AMD EPYC).", "r²SCAN+rVV10 relaxation, 5 runs (48 atoms): from 9 s (20 k-points, 2 steps) to 39 s (20 k-points, 16 steps) on 16 vCPUs (AMD EPYC), summing to 1.8 min.", "r²SCAN+rVV10 single point with band energies, 2 runs (48 atoms, 20 k-points): 11 s (bands at 20 k-points) and 23 s (bands at 72 k-points) on 16 vCPUs.", "Together these used 46 vCPU-minutes."]}}